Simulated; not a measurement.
{"formula": "Mo2(PO4)(P2O7)", "space_group": "C2", "property": "electric field gradients and quadrupole couplings", "method": {"name": "r²SCAN+U (U = 2.7 eV on Mo)", "program": "dft", "known_error": "In our tests on 74 crystals, none a known magnet or with a U, 83 quadrupole couplings lay typically 10% from the measured ones, but small ones can be far off, and in four salts with nearly degenerate d orbitals Fe's Mössbauer splittings were mostly 1.6 to 3 times too large."}, "notes": ["The gradients are for atoms at rest. Vzz is the tensor's principal value of largest size. A coupling is the size of eQVzz/h, for the isotope's tabulated quadrupole moment Q (Stone, IAEA, INDC(NDS)-0833, 2021). A site's number counts its element's sites in the structure's order.", "The gradients are those of the magnetic state, whose order, uneven filling of the orbitals or slight distortion can give a site a gradient or an asymmetry that the structure's symmetry forbids. Where it makes a site's atoms differ, the largest is given. An NQR line leaves out the hyperfine field of that order, which would split it.", "The remaining notes are on the crystal's structure and ground state.", "The gap in r²SCAN+U may be too narrow, but a U on Mo or W can also open a gap in a crystal that is really a metal.", "r²SCAN+U can choose the wrong magnetic order, or give one to a crystal that really has none."], "caution": "Some of these results are doubtful; see the notes after them.", "structure": {"cell": {"a": 11.88, "b": 8.754, "c": 9.089, "beta": 113.79}, "sites": [["Mo", "4c", 0.1223, 0, 0.2877], ["Mo", "4c", 0.1283, 0.5206, 0.7887], ["P", "2a", 0, 0.7222, 0], ["P", "2b", 0, 0.8007, 0.5], ["P", "4c", 0.1077, 0.3246, 0.4596], ["P", "4c", 0.1085, 0.2012, 0.9653], ["O", "2a", 0, 0.2792, 0], ["O", "2b", 0, 0.2496, 0.5], ["O", "4c", 0.0498, 0.0934, 0.8242], ["O", "4c", 0.0498, 0.4322, 0.3206], ["O", "4c", 0.0757, 0.8259, 0.1448], ["O", "4c", 0.0804, 0.7106, 0.6449], ["O", "4c", 0.0866, 0.9056, 0.4543], ["O", "4c", 0.0904, 0.6268, 0.9619], ["O", "4c", 0.1765, 0.1928, 0.4256], ["O", "4c", 0.1824, 0.1082, 0.1214], ["O", "4c", 0.1845, 0.3253, 0.9399], ["O", "4c", 0.1911, 0.409, 0.6151]], "relaxed_in": "r²SCAN+U (U = 2.7 eV on Mo)", "starting_structure": "a calculated one from the Materials Project"}, "values": {"sites": {"Mo1": {"Vzz_1e21_V_per_m2": 7.42, "asymmetry": 0.98, "isotope": "95Mo", "quadrupole_coupling_size_MHz": 3.95, "highest_NQR_line_MHz": 1.05}, "Mo2": {"Vzz_1e21_V_per_m2": -5.93, "asymmetry": 0.5, "isotope": "95Mo", "quadrupole_coupling_size_MHz": 3.16, "highest_NQR_line_MHz": 0.907}, "P1": {"Vzz_1e21_V_per_m2": 3.21, "asymmetry": 0.91}, "P2": {"Vzz_1e21_V_per_m2": -2.5, "asymmetry": 0.94}, "P3": {"Vzz_1e21_V_per_m2": 5.67, "asymmetry": 0.5}, "P4": {"Vzz_1e21_V_per_m2": 5.44, "asymmetry": 0.91}, "O1": {"Vzz_1e21_V_per_m2": 13.1, "asymmetry": 0.48, "Vzz_axis": "at 25° to its shortest bond (to P)", "isotope": "17O", "quadrupole_coupling_size_MHz": 8.1, "highest_NQR_line_MHz": 2.33}, "O2": {"Vzz_1e21_V_per_m2": 13.6, "asymmetry": 0.45, "Vzz_axis": "at 24° to its shortest bond (to P)", "isotope": "17O", "quadrupole_coupling_size_MHz": 8.44, "highest_NQR_line_MHz": 2.44}, "O3": {"Vzz_1e21_V_per_m2": 10.2, "asymmetry": 0.34, "Vzz_axis": "at 15° to its shortest bond (to P)", "isotope": "17O", "quadrupole_coupling_size_MHz": 6.33, "highest_NQR_line_MHz": 1.86}, "O4": {"Vzz_1e21_V_per_m2": 9.49, "asymmetry": 0.36, "Vzz_axis": "at 14° to its shortest bond (to P)", "isotope": "17O", "quadrupole_coupling_size_MHz": 5.88, "highest_NQR_line_MHz": 1.72}, "O5": {"Vzz_1e21_V_per_m2": 10.4, "asymmetry": 0.52, "Vzz_axis": "towards a neighbouring P", "isotope": "17O", "quadrupole_coupling_size_MHz": 6.43, "highest_NQR_line_MHz": 1.84}, "O6": {"Vzz_1e21_V_per_m2": 10.4, "asymmetry": 0.05, "Vzz_axis": "towards a neighbouring P", "isotope": "17O", "quadrupole_coupling_size_MHz": 6.44, "highest_NQR_line_MHz": 1.93}, "O7": {"Vzz_1e21_V_per_m2": 10.3, "asymmetry": 0.4, "Vzz_axis": "towards a neighbouring P", "isotope": "17O", "quadrupole_coupling_size_MHz": 6.38, "highest_NQR_line_MHz": 1.86}, "O8": {"Vzz_1e21_V_per_m2": 10.6, "asymmetry": 0.28, "Vzz_axis": "towards a neighbouring P", "isotope": "17O", "quadrupole_coupling_size_MHz": 6.56, "highest_NQR_line_MHz": 1.94}, "O9": {"Vzz_1e21_V_per_m2": 9.94, "asymmetry": 0.12, "Vzz_axis": "at 12° to its shortest bond (to P)", "isotope": "17O", "quadrupole_coupling_size_MHz": 6.15, "highest_NQR_line_MHz": 1.84}, "O10": {"Vzz_1e21_V_per_m2": 9.67, "asymmetry": 0.8, "Vzz_axis": "towards a neighbouring P", "isotope": "17O", "quadrupole_coupling_size_MHz": 5.98, "highest_NQR_line_MHz": 1.64}, "O11": {"Vzz_1e21_V_per_m2": 9.53, "asymmetry": 0.32, "Vzz_axis": "at 12° to its shortest bond (to P)", "isotope": "17O", "quadrupole_coupling_size_MHz": 5.9, "highest_NQR_line_MHz": 1.74}, "O12": {"Vzz_1e21_V_per_m2": 10.1, "asymmetry": 0.85, "Vzz_axis": "towards a neighbouring P", "isotope": "17O", "quadrupole_coupling_size_MHz": 6.25, "highest_NQR_line_MHz": 1.7}}}, "ground_state": {"method": "r²SCAN+U", "program": "dft", "energy_above_hull_meV_per_atom": 20, "magnetic_order": "antiferromagnetic"}, "notes_on_the_results": {"notes": ["By Löwdin's projections, O1's p orbital along the axis of Vzz holds 1.48 electrons, and the two across it 1.80 each on average; O2's p orbital along the axis of Vzz holds 1.48 electrons, and the two across it 1.81 each on average; O8's p orbital along the axis of Vzz holds 1.53 electrons, and the two across it 1.78 each on average. These counts move charge from anions to cations, so they compare only between sites with like neighbours, and to about 0.03 electron. In our tests such counts followed large changes of a gradient, but not always those of about 10%.", "Where the asymmetry is near 1, Vzz's sign and axis say little.", "The remaining notes are on the crystal's structure and ground state.", "The electrons with a U may settle in several states, and this is the lowest that a search found in this cell.", "A U works against bonds between atoms of Mo or W, and favours moments in their place: in our tests with r²SCAN, it removed the pairs of MoO₂'s measured structure, and took the real La₂Mo₂O₇ from 9 to 67 meV per atom above the hull. Here such atoms have moments and lie near enough to bond, so those moments, the structure and any gap may be false, and the crystal may seem more stable than it is."]}, "run_times": {"this_property": ["r²SCAN+U single point with electric field gradients (64 atoms, 64 k-points, spin-polarised): 5.1 min on 16 vCPUs (AMD EPYC).", "r²SCAN+U single point (64 atoms, 64 k-points, spin-polarised): 6.8 min on 16 vCPUs (AMD EPYC).", "Together these used 3.2 vCPU-hours."]}}